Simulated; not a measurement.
{"property": "binding of a point defect to a dislocation", "host": "AlSb", "host_structure": "zinc-blende", "dislocation": "30° Shockley partial", "burgers_vector": "1/6⟨112⟩, 2.52 Å long", "line": "⟨110⟩", "glide_plane": "{111}", "core": "Al core", "form": "glide set, with its core atoms paired along the line", "defect": "Be in place of Al", "series": ["Substitutes for Al, and its vacancy, at the 30° Shockley partial (Al core) in AlSb, by defect", "Be in place of Al at the dislocations of AlSb, by dislocation"], "definition": "The defect's energy in the perfect crystal less that at its best place found at the core, each over the same cell without it, so that a positive value means attraction. The defect is defined by the atoms added and removed, and may take any shape. The main value has the Fermi level at the middle of each method's own gap, and on each side the charge that HSE06 makes stable there, among those found. The cores' own bands keep their filling.", "cell": "A periodic cell of 576 atoms, 17.5 Å long along the line, has two straight dislocations of opposite sign, joined by a ribbon of intrinsic stacking fault. Each lies 21 Å from the nearest other, and the cell was strained to cancel its mean stress, except along the line. The two cores are chemically unlike, and can carry opposite charges, which shifts each one's electrostatic potential. One dislocation takes the defect.", "method": "Plane-wave PAW DFT in our DFT code, at 0 K, with no vibrations or spin–orbit coupling. Every run has a cutoff of 330 eV (the middle of its fade, and below the program's default for many elements), with our DFT code's larger frozen core for Sb, and Gaussian smearing of 0.01 eV. r²SCAN relaxed the structures, at its own lattice. The values in HSE06 and a dielectric-dependent r²SCAN hybrid (9.7% exact exchange, which is 1/ε∞ in r²SCAN) are single points on those. Each supercell's energy follows our DFT code's search for lower electronic states, magnetic ones included. The reference is a perfect supercell of 576 atoms with the same length along the line. Forces are under 0.02 eV/Å, at the k-point (¼, ¼, ¼). Charged cells have Kumagai and Oba's correction, with r²SCAN's static permittivity (a mean of 11.6), and the two cells are aligned by the potential at the atoms farthest from the cores. A charge counts only where our own test finds its carriers bound to the defect, and not spread through the cell or along a core. A carrier that only a hybrid's own relaxation would trap is missed.", "search": "At the core the learned potential PET-MAD made 62 relaxations, from unlike sites and from random leaps. At each charge of the main search another learned potential relaxed 42 starts. DFT relaxed 24 structures: the lowest of those and some sites picked for their strain or bonding, and at other charges its own lowest and some with a bond opened, and some for their likeness to the crystal's best. The perfect crystal was searched likewise, with 3 in DFT.", "known_errors": "This kind of calculation missed its small check against measurements. In Si, r²SCAN binds neutral O 44% and neutral B 90% more strongly than measured, and neutral Au 53% more weakly, though measurements average over sites. A weaker check of sites, mostly against images of nitride alloys, passed with 9 of 10: in eight cases in GaN, AlN and diamond (four from one experiment) r²SCAN puts the solute on the observed side of the core, as its size alone would, and in GaN it picks the dislocation that gathers more Al, but not the one that gathers more Mg. Binding energies in other hosts, and the charge levels, are unchecked. In 15 repeats, a cell with 1.8 times the atoms changed r²SCAN's binding by 0.025 eV (3%) on average, and by up to 0.08 eV (20%) for a charged dopant in GaAs. In 5, a longer line changed it by 0.016 eV (1%) on average. In 29 random cases, two searches from different seeds, one twice as wide and neither with exchanges of atoms, gave main values within 0.05 eV in 25. For a vacancy and an interstitial in SiC they differed by 0.6 and 0.7 eV (19 and 66%). In 6 cases the energy at some charge differed by over 0.1 eV, so the other charges and the levels are less sure. On 67 bindings in 14 semiconductors, r²SCAN in VASP differed by 0.024 eV (2%) on average, and at most by 0.18 eV (43%), for Cu in InP. That leaves out five in which VASP ended in another spin state, and those in which it gave no value. In 58 tests of r²SCAN, PBEsol and RPBE on small cells, these settings gave forces within 0.5% of those at 600 eV with the default cores.", "doubts": ["A charged defect's binding here includes the electrostatic potential of a charged line, which depends on the distance to the other core, and in a real crystal on its screening.", "Some of these results are doubtful; see the notes after them."], "charge": {"at_the_core": -1, "in_the_perfect_crystal": -1}, "binding_energy_eV": {"r²SCAN": -0.11, "HSE06": -0.1, "dielectric-dependent r²SCAN hybrid": -0.11}, "agreement": "All find repulsion. They span 0.01 eV, or 9% of their mean size.", "by_charge": {"+3": {"r²SCAN at the core": "3 Sb at 2.40–2.41 Å, 0.0 μB, but not stable while the clean core is neutral, so the core itself may hold these carriers", "r²SCAN in the perfect crystal": "not calculated"}, "+2": {"r²SCAN at the core": "3 Sb at 2.40–2.41 Å, 1.0 μB, but not stable while the clean core is neutral, so the core itself may hold these carriers", "r²SCAN in the perfect crystal": "not calculated"}, "+1": {"r²SCAN at the core": "3 Sb at 2.40–2.41 Å, 0.0 μB", "r²SCAN in the perfect crystal": "leaves holes in a band"}, "0": {"r²SCAN at the core": "4 Sb at 2.46–2.52 Å, 1.0 μB", "r²SCAN in the perfect crystal": "leaves holes in a band"}, "−1": {"r²SCAN at the core": "4 Sb at 2.45–2.51 Å, 0.0 μB", "r²SCAN in the perfect crystal": "4 Sb at 2.50 Å, 0.0 μB", "binding_eV": {"r²SCAN": -0.11, "HSE06": -0.1}}}, "charge_levels": {"about": "Transitions between the charges that count, in eV above the perfect crystal's valence edge, so with no shallow, hydrogen-like ones. HSE06 has only the charges that r²SCAN makes stable, or nearly so, in or near its gap, at the core or in the crystal. The core's are given only within the window in which the clean core stays neutral, as judged by the clean array's bands and by opening a bond to trap two carriers.", "r²SCAN": {"crystal's_gap": 1.52, "in_the_perfect_crystal": "none found", "window": [0.14, 1.0], "at_the_core": {"+1/−1": 0.62}, "binding_eV_with_the_Fermi_level_at_the_window's_ends": [0.85, -0.11]}, "HSE06": {"crystal's_gap": 1.79, "in_the_perfect_crystal": "none found", "window": [0.28, 1.35], "at_the_core": {"+1/−1": 0.79}, "binding_eV_with_the_Fermi_level_at_the_window's_ends": [0.91, -0.1]}}, "by_place": {"about": "r²SCAN's binding at each unlike place that it relaxed, with the charge −1 there and in the perfect crystal. It leaves out 1 where the defect didn't hold that charge or the other dislocation changed, which may be lower.", "columns": ["x from the core's middle (Å)", "y", "the clean site's volume (% over the crystal's)", "nearest atoms", "binding (eV)"], "rows": [[-10.7, -10.4, 0.1, "4 Sb at 2.50 Å", -0.02, "between the dislocations"], [-1.1, 3.9, -1.5, "4 Sb at 2.45–2.51 Å", -0.11], [2.6, 3.9, -2.9, "4 Sb at 2.45–2.53 Å", -0.12], [-1.9, -3.2, 2.0, "4 Sb at 2.46–2.65 Å", -0.17], [-1.2, 4.0, -4.9, "4 Sb at 2.44–2.49 Å", -0.18], [2.0, -3.2, 4.5, "4 Sb at 2.51–2.59 Å", -0.21], [0.1, 0.6, -3.7, "1 Al + 3 Sb at 2.42–2.54 Å", -0.46]]}, "structures_in_r²SCAN": {"about": "Of the main states. Atoms are given in Å from the guest, with z along the line, and at the core y normal to {111}. The crystal's nearest neighbours are 2.68 Å apart. A Löwdin charge depends on its basis, and suits only a comparison of the two places.", "clean_core": {"period_ang": 8.74, "in_8.74_ang_of_line": {"rings_of_3_4_5_or_7_atoms": {"5": 3}, "atoms_without_their_four_usual_neighbours": {"Al bonded to 1 Al and 3 Sb": 2}}, "shortest_and_longest_bonds_ang": {"Al–Sb": [2.63, 2.77], "Al–Al": [2.62, 2.62]}, "least_and_greatest_bond_angle_deg": [86, 129]}, "at_the_core": {"ang_from_the_core's_middle": 4.1, "side": "the extra half-plane's (compressed)", "clean_site's_Voronoi_volume_percent_over_the_crystal's": -1.5, "clean_site's_neighbours": {"Sb": 4}, "electron's_potential_energy_at_the_clean_site_over_the_far_atoms'_eV": 0.22, "nearest_atoms": "4 Sb at 2.45–2.51 Å", "ang_off_its_site": 0.02, "host_atoms_that_moved_over_0.3_bonds": 0, "Lowdin_charge_e": 1.31, "moment_added_to_the_cell_muB": 0.0, "charge_correction_eV": 0.06, "atoms": ["Be 0.00 0.00 0.00", "Sb 1.13 -0.76 2.04", "Sb -2.30 -0.86 0.17", "Sb -0.01 2.49 -0.01", "Sb 1.17 -0.78 -2.07", "Al 3.65 0.00 1.98", "Al -3.66 -0.07 -1.97", "Al -2.23 -3.52 0.25", "Al 2.44 3.51 -0.13", "Al -1.25 3.53 -2.10", "Al 0.04 0.10 -4.29", "Al -1.24 3.52 2.13", "Al 0.04 0.10 4.32", "Al -3.65 -0.08 2.33", "Al 3.67 0.00 -2.39", "Al 1.19 -3.26 2.96", "Al 1.25 -3.25 -3.09"]}, "in_the_perfect_crystal": {"nearest_atoms": "4 Sb at 2.50 Å", "ang_off_its_site": 0.0, "host_atoms_that_moved_over_0.3_bonds": 0, "Lowdin_charge_e": 1.3, "moment_added_to_the_cell_muB": 0.0, "charge_correction_eV": 0.06, "atoms": ["Be 0.00 0.00 0.00", "Sb -2.35 -0.83 0.00", "Sb 0.00 2.50 0.00", "Sb 1.18 -0.83 2.04", "Sb 1.18 -0.83 -2.04", "Al -2.51 -3.49 0.00", "Al 1.26 -3.49 2.17", "Al -3.73 -0.01 -2.13", "Al 1.25 -3.49 -2.17", "Al -3.73 -0.01 2.13", "Al 2.46 3.53 0.00", "Al 3.71 -0.01 2.17", "Al -1.23 3.53 2.13", "Al -1.23 3.53 -2.13", "Al 3.71 -0.01 -2.17", "Al 0.03 -0.01 -4.31", "Al 0.03 -0.02 4.31"]}}, "notes_on_the_results": {"doubts": ["The defect is hardly bound or is repelled, so the value is only that of the best place tried, 4 Å from the core's middle, and would tend to zero farther out."]}, "run_times": ["r²SCAN relaxation of the host alone in the dipole's cell, with a search for lower electronic states, in our DFT code (576 atoms): 37 s on one H100.", "a search of a defect's sites and shapes, with the learned potential PET-MAD, 2 runs (576 atoms): 134 to 139 s each on 16 vCPUs (Intel Xeon).", "r²SCAN relaxation of the defect in the dipole's cell, with a search for lower electronic states, in our DFT code, 24 runs (576 atoms): 34 to 204 s each on one H100.", "relaxations with a learned potential, and not DFT, 8 runs (576 atoms): 4 to 20 s each on one shared H100.", "r²SCAN relaxation of the host after the guest has left, in the dipole's cell, with a search for lower electronic states, in our DFT code, 4 runs (576 atoms): 50 to 67 s each on one H100.", "HSE06 single point of the defect in the dipole's cell, with a search for lower electronic states, in our DFT code, 4 runs (576 atoms): 62 to 65 s each on one H100.", "HSE06 single point of the host alone in the dipole's cell, with a search for lower electronic states, in our DFT code (576 atoms): 66 s on one H100.", "r²SCAN relaxation of carriers that the clean core traps, in the dipole's cell, with a search for lower electronic states, in our DFT code, 2 runs (576 atoms): 34 to 206 s each on one H100.", "HSE06 single point of carriers that the clean core traps, in the dipole's cell, with a search for lower electronic states, in our DFT code (576 atoms): 61 s on one H100.", "dielectric-dependent r²SCAN hybrid single point of the defect in the dipole's cell, with a search for lower electronic states, in our DFT code (576 atoms): 92 s on one H100.", "dielectric-dependent r²SCAN hybrid single point of the host alone in the dipole's cell, with a search for lower electronic states, in our DFT code (576 atoms): 89 s on one H100.", "r²SCAN relaxation of the host alone in the perfect supercell, with a search for lower electronic states, in our DFT code (576 atoms): 31 s on one H100.", "r²SCAN relaxation of the defect in the perfect supercell, with a search for lower electronic states, in our DFT code, 3 runs (576 atoms): 36 to 69 s each on one H100.", "HSE06 single point of the defect in the perfect supercell, with a search for lower electronic states, in our DFT code (576 atoms): 64 s on one H100.", "HSE06 single point of the host alone in the perfect supercell, with a search for lower electronic states, in our DFT code (576 atoms): 67 s on one H100.", "dielectric-dependent r²SCAN hybrid single point of the defect in the perfect supercell, with a search for lower electronic states, in our DFT code (576 atoms): 93 s on one H100.", "dielectric-dependent r²SCAN hybrid single point of the host alone in the perfect supercell, with a search for lower electronic states, in our DFT code (576 atoms): 93 s on one H100."]}